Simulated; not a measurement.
{"series": "on α-cristobalite SiO₂(101) with 4.9 single silanols per nm²: a precursor of Hf binds at O–H and loses OMe as MeOH", "what_changes": "the rest of the precursor", "about": "These values are gathered from the members' own records, and the series may have further members that aren't given here. A pair of members is compared in the methods that have both. The methods disagree on it if two put it in opposite orders, each by more than any stated margin, and it's otherwise too close to tell if one is within that margin. Signs are counted likewise. A percentage is null where the mean size is within the margin. Agreement between methods doesn't show that they're right.", "quantities": [{"quantity": "the barrier from the lowest earlier minimum on the surface to the saddle, in eV", "methods_and_checks": ["Plane-wave PAW DFT on slabs in the DFT code, with no zero-point terms. A learned potential proposed the structures, r²SCAN+rVV10 converged them, and any other method is a single point on those. This sort of step missed our check against measurements. Against 4 measured apparent activation energies, of silanes with silica's OH and of water with Al–CH₃, with zero-point terms added, r²SCAN+rVV10 was off by 0.27 eV on average (31% of their mean size), and too low in 2. On the same structures the error was 0.26 eV (30%) in HSE06-D3(BJ), 0.28 eV (33%) in rev-vdW-DF2, 0.48 eV (56%) in RPBE. Of 5 differences over 0.3 eV between those cases, r²SCAN+rVV10 had the right sign in 3, and was off by 0.45 eV (55%) on average. One reference was measured in supercritical CO₂, and one is our slope through two measured rates. No barrier of a metal precursor, or on a nitride, was checked. As a rough test of energies, one molecule's ligand exchanges in r²SCAN+rVV10 released this share of a whole cycle's measured heat, which includes the film's condensation: 72% for Al₂O₃. RPBE has no dispersion term, so can put a state that dispersion binds, as it does a large adsorbed molecule, far too high. The methods' agreement is therefore also counted without it."], "members": [{"member": "Hf(MeCp)₂Me(OMe)", "r²SCAN+rVV10": 0.37, "HSE06-D3(BJ)": 0.45, "rev-vdW-DF2": 0.39, "RPBE": 0.71, "ωB97M-V": 0.45}, {"member": "Hf(OMe)₄ monomer", "r²SCAN+rVV10": 0.0, "HSE06-D3(BJ)": 0.01, "rev-vdW-DF2": 0.0, "RPBE": 0.02, "ωB97M-V": 0.02}], "agreement": {"margin": 0.03, "all methods but RPBE": {"on_each_member's_sign": {"agree": 1, "disagree": 0, "too_close_to_tell": 1}, "on_each_pair's_order": {"agree": 1, "disagree": 0}}, "all methods": {"on_each_member's_sign": {"agree": 1, "disagree": 0, "too_close_to_tell": 1}, "on_each_pair's_order": {"agree": 1, "disagree": 0}}, "HSE06-D3(BJ) against r²SCAN+rVV10": {"on_each_member's_sign": {"agree": 1, "disagree": 0, "too_close_to_tell": 1}, "on_each_pair's_order": {"agree": 1, "disagree": 0}, "mean_difference": 0.045, "mean_absolute_difference_as_percent_of_the_mean_size": 24.3, "mean_absolute_difference_in_changes_between_members_as_percent_of_their_mean_size": 18.9}, "rev-vdW-DF2 against r²SCAN+rVV10": {"on_each_member's_sign": {"agree": 1, "disagree": 0, "too_close_to_tell": 1}, "on_each_pair's_order": {"agree": 1, "disagree": 0}, "mean_difference": 0.01, "mean_absolute_difference_as_percent_of_the_mean_size": 5.4, "mean_absolute_difference_in_changes_between_members_as_percent_of_their_mean_size": 5.4}, "ωB97M-V against r²SCAN+rVV10": {"on_each_member's_sign": {"agree": 1, "disagree": 0, "too_close_to_tell": 1}, "on_each_pair's_order": {"agree": 1, "disagree": 0}, "mean_difference": 0.05, "mean_absolute_difference_as_percent_of_the_mean_size": 27.0, "mean_absolute_difference_in_changes_between_members_as_percent_of_their_mean_size": 16.2}, "RPBE against r²SCAN+rVV10": {"on_each_member's_sign": {"agree": 1, "disagree": 0, "too_close_to_tell": 1}, "on_each_pair's_order": {"agree": 1, "disagree": 0}, "mean_difference": 0.18, "mean_absolute_difference_as_percent_of_the_mean_size": 97.3, "mean_absolute_difference_in_changes_between_members_as_percent_of_their_mean_size": 86.5}}}, {"quantity": "the largest rise on the whole way from the reactants to the products, any desorption included, in eV", "methods_and_checks": ["Plane-wave PAW DFT on slabs in the DFT code, with no zero-point terms. A learned potential proposed the structures, r²SCAN+rVV10 converged them, and any other method is a single point on those. This sort of step missed our check against measurements. Against 4 measured apparent activation energies, of silanes with silica's OH and of water with Al–CH₃, with zero-point terms added, r²SCAN+rVV10 was off by 0.27 eV on average (31% of their mean size), and too low in 2. On the same structures the error was 0.26 eV (30%) in HSE06-D3(BJ), 0.28 eV (33%) in rev-vdW-DF2, 0.48 eV (56%) in RPBE. Of 5 differences over 0.3 eV between those cases, r²SCAN+rVV10 had the right sign in 3, and was off by 0.45 eV (55%) on average. One reference was measured in supercritical CO₂, and one is our slope through two measured rates. No barrier of a metal precursor, or on a nitride, was checked. As a rough test of energies, one molecule's ligand exchanges in r²SCAN+rVV10 released this share of a whole cycle's measured heat, which includes the film's condensation: 72% for Al₂O₃. RPBE has no dispersion term, so can put a state that dispersion binds, as it does a large adsorbed molecule, far too high. The methods' agreement is therefore also counted without it."], "members": [{"member": "Hf(MeCp)₂Me(OMe)", "r²SCAN+rVV10": 0.71, "HSE06-D3(BJ)": 0.7, "rev-vdW-DF2": 0.69, "RPBE": 1.01, "ωB97M-V": 0.69}, {"member": "Hf(OMe)₄ monomer", "r²SCAN+rVV10": 0.88, "HSE06-D3(BJ)": 0.78, "rev-vdW-DF2": 0.8, "RPBE": 0.23, "ωB97M-V": 0.87}], "agreement": {"margin": 0.03, "all methods but RPBE": {"on_each_member's_sign": {"agree": 2, "disagree": 0}, "on_each_pair's_order": {"agree": 1, "disagree": 0}}, "all methods": {"on_each_member's_sign": {"agree": 2, "disagree": 0}, "on_each_pair's_order": {"agree": 0, "disagree": 1}}, "HSE06-D3(BJ) against r²SCAN+rVV10": {"on_each_member's_sign": {"agree": 2, "disagree": 0}, "on_each_pair's_order": {"agree": 1, "disagree": 0}, "mean_difference": -0.055, "mean_absolute_difference_as_percent_of_the_mean_size": 6.9, "mean_absolute_difference_in_changes_between_members_as_percent_of_their_mean_size": 52.9}, "rev-vdW-DF2 against r²SCAN+rVV10": {"on_each_member's_sign": {"agree": 2, "disagree": 0}, "on_each_pair's_order": {"agree": 1, "disagree": 0}, "mean_difference": -0.05, "mean_absolute_difference_as_percent_of_the_mean_size": 6.3, "mean_absolute_difference_in_changes_between_members_as_percent_of_their_mean_size": 35.3}, "ωB97M-V against r²SCAN+rVV10": {"on_each_member's_sign": {"agree": 2, "disagree": 0}, "on_each_pair's_order": {"agree": 1, "disagree": 0}, "mean_difference": -0.015, "mean_absolute_difference_as_percent_of_the_mean_size": 1.9, "mean_absolute_difference_in_changes_between_members_as_percent_of_their_mean_size": 5.9}, "RPBE against r²SCAN+rVV10": {"on_each_member's_sign": {"agree": 2, "disagree": 0}, "on_each_pair's_order": {"agree": 0, "disagree": 1}, "mean_difference": -0.175, "mean_absolute_difference_as_percent_of_the_mean_size": 59.7, "mean_absolute_difference_in_changes_between_members_as_percent_of_their_mean_size": 558.8}}}, {"quantity": "the saddle's energy from the gas, in eV", "methods_and_checks": ["Plane-wave PAW DFT on slabs in the DFT code, with no zero-point terms. A learned potential proposed the structures, r²SCAN+rVV10 converged them, and any other method is a single point on those. This sort of step missed our check against measurements. Against 4 measured apparent activation energies, of silanes with silica's OH and of water with Al–CH₃, with zero-point terms added, r²SCAN+rVV10 was off by 0.27 eV on average (31% of their mean size), and too low in 2. On the same structures the error was 0.26 eV (30%) in HSE06-D3(BJ), 0.28 eV (33%) in rev-vdW-DF2, 0.48 eV (56%) in RPBE. Of 5 differences over 0.3 eV between those cases, r²SCAN+rVV10 had the right sign in 3, and was off by 0.45 eV (55%) on average. One reference was measured in supercritical CO₂, and one is our slope through two measured rates. No barrier of a metal precursor, or on a nitride, was checked. As a rough test of energies, one molecule's ligand exchanges in r²SCAN+rVV10 released this share of a whole cycle's measured heat, which includes the film's condensation: 72% for Al₂O₃. RPBE has no dispersion term, so can put a state that dispersion binds, as it does a large adsorbed molecule, far too high. The methods' agreement is therefore also counted without it."], "members": [{"member": "Hf(MeCp)₂Me(OMe)", "r²SCAN+rVV10": -0.74, "HSE06-D3(BJ)": -0.77, "rev-vdW-DF2": -0.59, "RPBE": 1.01, "ωB97M-V": -0.73}, {"member": "Hf(OMe)₄ monomer", "r²SCAN+rVV10": -1.5, "HSE06-D3(BJ)": -1.38, "rev-vdW-DF2": -1.24, "RPBE": 0.14, "ωB97M-V": -1.35}], "agreement": {"margin": 0.03, "all methods but RPBE": {"on_each_member's_sign": {"agree": 2, "disagree": 0}, "on_each_pair's_order": {"agree": 1, "disagree": 0}}, "all methods": {"on_each_member's_sign": {"agree": 0, "disagree": 2}, "on_each_pair's_order": {"agree": 1, "disagree": 0}}, "HSE06-D3(BJ) against r²SCAN+rVV10": {"on_each_member's_sign": {"agree": 2, "disagree": 0}, "on_each_pair's_order": {"agree": 1, "disagree": 0}, "mean_difference": 0.045, "mean_absolute_difference_as_percent_of_the_mean_size": 6.7, "mean_absolute_difference_in_changes_between_members_as_percent_of_their_mean_size": 19.7}, "rev-vdW-DF2 against r²SCAN+rVV10": {"on_each_member's_sign": {"agree": 2, "disagree": 0}, "on_each_pair's_order": {"agree": 1, "disagree": 0}, "mean_difference": 0.205, "mean_absolute_difference_as_percent_of_the_mean_size": 18.3, "mean_absolute_difference_in_changes_between_members_as_percent_of_their_mean_size": 14.5}, "ωB97M-V against r²SCAN+rVV10": {"on_each_member's_sign": {"agree": 2, "disagree": 0}, "on_each_pair's_order": {"agree": 1, "disagree": 0}, "mean_difference": 0.08, "mean_absolute_difference_as_percent_of_the_mean_size": 7.1, "mean_absolute_difference_in_changes_between_members_as_percent_of_their_mean_size": 18.4}, "RPBE against r²SCAN+rVV10": {"on_each_member's_sign": {"agree": 0, "disagree": 2}, "on_each_pair's_order": {"agree": 1, "disagree": 0}, "mean_difference": 1.7, "mean_absolute_difference_as_percent_of_the_mean_size": 151.3, "mean_absolute_difference_in_changes_between_members_as_percent_of_their_mean_size": 14.5}}}, {"quantity": "the adsorption energy, in eV", "methods_and_checks": ["Plane-wave PAW DFT on slabs in the DFT code, with no zero-point terms. A learned potential proposed the structures, r²SCAN+rVV10 converged them, and any other method is a single point on those. This sort of step missed our check against measurements. Against 4 measured apparent activation energies, of silanes with silica's OH and of water with Al–CH₃, with zero-point terms added, r²SCAN+rVV10 was off by 0.27 eV on average (31% of their mean size), and too low in 2. On the same structures the error was 0.26 eV (30%) in HSE06-D3(BJ), 0.28 eV (33%) in rev-vdW-DF2, 0.48 eV (56%) in RPBE. Of 5 differences over 0.3 eV between those cases, r²SCAN+rVV10 had the right sign in 3, and was off by 0.45 eV (55%) on average. One reference was measured in supercritical CO₂, and one is our slope through two measured rates. No barrier of a metal precursor, or on a nitride, was checked. As a rough test of energies, one molecule's ligand exchanges in r²SCAN+rVV10 released this share of a whole cycle's measured heat, which includes the film's condensation: 72% for Al₂O₃. RPBE has no dispersion term, so can put a state that dispersion binds, as it does a large adsorbed molecule, far too high. The methods' agreement is therefore also counted without it."], "members": [{"member": "Hf(MeCp)₂Me(OMe)", "r²SCAN+rVV10": -1.11, "HSE06-D3(BJ)": -1.21, "rev-vdW-DF2": -0.98, "RPBE": 0.3, "ωB97M-V": -1.18}, {"member": "Hf(OMe)₄ monomer", "r²SCAN+rVV10": -1.5, "HSE06-D3(BJ)": -1.39, "rev-vdW-DF2": -1.24, "RPBE": 0.13, "ωB97M-V": -1.37}], "agreement": {"margin": 0.03, "all methods but RPBE": {"on_each_member's_sign": {"agree": 2, "disagree": 0}, "on_each_pair's_order": {"agree": 1, "disagree": 0}}, "all methods": {"on_each_member's_sign": {"agree": 0, "disagree": 2}, "on_each_pair's_order": {"agree": 1, "disagree": 0}}, "HSE06-D3(BJ) against r²SCAN+rVV10": {"on_each_member's_sign": {"agree": 2, "disagree": 0}, "on_each_pair's_order": {"agree": 1, "disagree": 0}, "mean_difference": 0.005, "mean_absolute_difference_as_percent_of_the_mean_size": 8.0, "mean_absolute_difference_in_changes_between_members_as_percent_of_their_mean_size": 53.8}, "rev-vdW-DF2 against r²SCAN+rVV10": {"on_each_member's_sign": {"agree": 2, "disagree": 0}, "on_each_pair's_order": {"agree": 1, "disagree": 0}, "mean_difference": 0.195, "mean_absolute_difference_as_percent_of_the_mean_size": 14.9, "mean_absolute_difference_in_changes_between_members_as_percent_of_their_mean_size": 33.3}, "ωB97M-V against r²SCAN+rVV10": {"on_each_member's_sign": {"agree": 2, "disagree": 0}, "on_each_pair's_order": {"agree": 1, "disagree": 0}, "mean_difference": 0.03, "mean_absolute_difference_as_percent_of_the_mean_size": 7.7, "mean_absolute_difference_in_changes_between_members_as_percent_of_their_mean_size": 51.3}, "RPBE against r²SCAN+rVV10": {"on_each_member's_sign": {"agree": 0, "disagree": 2}, "on_each_pair's_order": {"agree": 1, "disagree": 0}, "mean_difference": 1.52, "mean_absolute_difference_as_percent_of_the_mean_size": 116.5, "mean_absolute_difference_in_changes_between_members_as_percent_of_their_mean_size": 56.4}}}, {"quantity": "the reaction energy, in eV", "methods_and_checks": ["Plane-wave PAW DFT on slabs in the DFT code, with no zero-point terms. A learned potential proposed the structures, r²SCAN+rVV10 converged them, and any other method is a single point on those. This sort of step missed our check against measurements. Against 4 measured apparent activation energies, of silanes with silica's OH and of water with Al–CH₃, with zero-point terms added, r²SCAN+rVV10 was off by 0.27 eV on average (31% of their mean size), and too low in 2. On the same structures the error was 0.26 eV (30%) in HSE06-D3(BJ), 0.28 eV (33%) in rev-vdW-DF2, 0.48 eV (56%) in RPBE. Of 5 differences over 0.3 eV between those cases, r²SCAN+rVV10 had the right sign in 3, and was off by 0.45 eV (55%) on average. One reference was measured in supercritical CO₂, and one is our slope through two measured rates. No barrier of a metal precursor, or on a nitride, was checked. As a rough test of energies, one molecule's ligand exchanges in r²SCAN+rVV10 released this share of a whole cycle's measured heat, which includes the film's condensation: 72% for Al₂O₃. RPBE has no dispersion term, so can put a state that dispersion binds, as it does a large adsorbed molecule, far too high. The methods' agreement is therefore also counted without it."], "members": [{"member": "Hf(MeCp)₂Me(OMe)", "r²SCAN+rVV10": -0.83, "HSE06-D3(BJ)": -1.01, "rev-vdW-DF2": -0.7, "RPBE": 0.15, "ωB97M-V": -0.94}, {"member": "Hf(OMe)₄ monomer", "r²SCAN+rVV10": -1.2, "HSE06-D3(BJ)": -1.2, "rev-vdW-DF2": -1.0, "RPBE": -0.19, "ωB97M-V": -1.18}], "agreement": {"margin": 0.03, "all methods but RPBE": {"on_each_member's_sign": {"agree": 2, "disagree": 0}, "on_each_pair's_order": {"agree": 1, "disagree": 0}}, "all methods": {"on_each_member's_sign": {"agree": 1, "disagree": 1}, "on_each_pair's_order": {"agree": 1, "disagree": 0}}, "HSE06-D3(BJ) against r²SCAN+rVV10": {"on_each_member's_sign": {"agree": 2, "disagree": 0}, "on_each_pair's_order": {"agree": 1, "disagree": 0}, "mean_difference": -0.09, "mean_absolute_difference_as_percent_of_the_mean_size": 8.9, "mean_absolute_difference_in_changes_between_members_as_percent_of_their_mean_size": 48.6}, "rev-vdW-DF2 against r²SCAN+rVV10": {"on_each_member's_sign": {"agree": 2, "disagree": 0}, "on_each_pair's_order": {"agree": 1, "disagree": 0}, "mean_difference": 0.165, "mean_absolute_difference_as_percent_of_the_mean_size": 16.3, "mean_absolute_difference_in_changes_between_members_as_percent_of_their_mean_size": 18.9}, "ωB97M-V against r²SCAN+rVV10": {"on_each_member's_sign": {"agree": 2, "disagree": 0}, "on_each_pair's_order": {"agree": 1, "disagree": 0}, "mean_difference": -0.045, "mean_absolute_difference_as_percent_of_the_mean_size": 6.4, "mean_absolute_difference_in_changes_between_members_as_percent_of_their_mean_size": 35.1}, "RPBE against r²SCAN+rVV10": {"on_each_member's_sign": {"agree": 1, "disagree": 1}, "on_each_pair's_order": {"agree": 1, "disagree": 0}, "mean_difference": 0.995, "mean_absolute_difference_as_percent_of_the_mean_size": 98.0, "mean_absolute_difference_in_changes_between_members_as_percent_of_their_mean_size": 8.1}}}]}